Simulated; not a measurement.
{"material": "amorphous Si₆₈Zn₁₅Al₁₂La₅ oxide", "family": "silicate glasses and oxynitrides", "design": {"base": "Si", "second": "La", "second_percent": 5, "third": "Al", "third_percent": 12, "fourth": "Zn", "fourth_percent": 15, "nitrogen": 0}, "nominal_atomic_percent": {"Al": 4.34, "La": 1.81, "O": 63.83, "Si": 24.59, "Zn": 5.42}, "method": "One cell of this glass, which learned potentials quenched from the melt and DFT then relaxed. One cell's values scatter about the glass's. Springs kept the hot anions from pairing. So fast a quench leaves more disorder than a real glass has, and the composition may really crystallise or unmix. VASP then calculated the cells in r²SCAN+rVV10 at one k-point, without spin. A cell counts as relaxed if no force is over 0.15 eV/Å. A learned potential proposes how the ions follow a strain or a field, and directions in which it slides are pinned. That can leave one cell's modulus a fifth too high. The moduli are Voigt's averages, an upper bound. Neighbours are counted within 1.32 times the cation's usual distance to its three nearest anions, and their means are over the cations. The mean bond length averages each kind of bond's median. The formation energy is from the elements' crystals and molecules, whose runs had their own cutoff and k-meshes, with no correction. The electrons' responses are plain r²SCAN's. The spectrum is of independent electrons on a finer mesh, with the empty bands raised by HSE06's shift. Tauc's line is fitted where α is 30,000 to 200,000 per cm, and no gap is given where it ends well below the cells' lowest transitions. The index is at 633 nm, from ε∞ in a finite field, with that spectrum's dispersion.", "check_against_measurements": {"summary": "Against measurements on dense films and bulk glasses of oxides and oxynitrides, this method's mean error, and its root-mean-square error in a change, were: density 1% low and 5% (45 cases); Young's modulus 18% low and 21% (29 cases); index 1% high and 3% (34 cases); dielectric constant κ 3% low and 37% (76 cases); Tauc gap 13% low and 23% (31 cases, and 1 with no value). Over amorphous materials of all sorts, they were 1% high and 2% for 50 bond lengths, and 1% high and 13% for 53 coordination numbers. No formation energy or thermal conductivity was compared.", "properties": {"density": {"bar": "met", "least_change_taken_as_resolved": "12%"}, "Young's modulus": {"bar": "missed, with an error in a change of 21% (23% among films), against a bar of 11% and 64% for predicting no change", "least_change_taken_as_resolved": "26%"}, "refractive index": {"bar": "missed, with an error in a change of 4.1% among films, against a bar of 3.5% and 19% for predicting no change", "least_change_taken_as_resolved": "7%"}, "dielectric constant κ": {"bar": "missed, with an error in a change of 37% (45% among films), against a bar of 15% and 90% for predicting no change", "least_change_taken_as_resolved": "57%"}, "Tauc gap": {"bar": "missed, with an error in a change of 23%, against a bar of 9% and 39% for predicting no change", "least_change_taken_as_resolved": "26%"}, "mean bond length": {"bar": "missed, with an error in a change of 2.7% among films, against a bar of 2% and 22% for predicting no change", "least_change_taken_as_resolved": "4%"}, "mean coordination number": {"bar": "missed, with an error in a change of 13% (15% among films), against a bar of 10% and 69% for predicting no change", "least_change_taken_as_resolved": "17%"}}}, "atoms_in_the_cell": {"Al": 4, "La": 2, "O": 62, "Si": 24, "Zn": 5}, "density_g_per_cm3": 2.687, "youngs_modulus_gpa": 57.377, "mean_coordination": 4.114, "mean_bond_length_angstrom": 1.756, "formation_energy_ev_per_atom": -2.865, "bulk_modulus_gpa": 37.939, "shear_modulus_gpa": 22.989, "failures": [], "structure_from_the_learned_potential": {"cubic_cell_side_angstrom": 11.393, "positions_angstrom": {"Al": [[4.209, 9.478, 5.432], [5.731, 6.82, 4.77], [3.018, 2.771, 2.027], [10.092, 7.062, 2.826]], "La": [[6.798, 9.117, 8.249], [7.722, 7.343, 0.315]], "O": [[4.442, 6.212, 3.836], [8.519, 10.62, 7.941], [10.054, 0.637, 6.24], [4.258, 1.66, 1.644], [4.378, 9.789, 0.256], [5.592, 8.686, 4.45], [2.528, 11.211, 7.878], [1.302, 0.588, 5.615], [0.933, 5.239, 9.576], [9.95, 6.291, 9.953], [7.975, 3.88, 3.651], [2.071, 8.797, 1.15], [8.811, 3.025, 6.376], [1.14, 0.516, 11.359], [1.962, 3.006, 0.644], [3.313, 7.329, 10.902], [4.468, 5.808, 8.913], [9.491, 11.086, 1.894], [8.525, 1.419, 4.306], [10.948, 9.739, 7.189], [1.917, 6.049, 4.575], [8.41, 2.115, 1.72], [4.966, 8.303, 9.324], [6.971, 9.484, 10.752], [0.4, 7.769, 8.894], [8.83, 5.946, 2.098], [2.409, 9.609, 9.949], [3.36, 1.965, 6.496], [3.703, 11.098, 5.376], [2.873, 6.812, 7.042], [3.894, 4.463, 6.734], [9.633, 7.388, 7.509], [2.763, 8.55, 5.097], [3.093, 4.032, 3.187], [7.695, 7.223, 9.265], [1.769, 1.538, 2.604], [0.548, 6.95, 0.123], [10.376, 9.762, 4.104], [5.251, 10.906, 3.192], [7.77, 10.067, 3.679], [5.791, 6.465, 11.18], [6.265, 0.124, 0.969], [10.734, 2.768, 4.641], [9.938, 5.803, 4.25], [10.786, 0.452, 8.761], [11.38, 2.723, 9.913], [9.03, 2.503, 8.899], [0.535, 7.535, 6.211], [8.478, 5.016, 8.078], [9.461, 1.002, 10.972], [10.93, 1.953, 1.488], [6.279, 1.903, 3.124], [1.967, 3.311, 8.203], [9.211, 8.469, 2.215], [4.879, 9.422, 7.027], [6.318, 8.967, 1.795], [0.335, 7.387, 2.643], [1.555, 3.63, 5.599], [7.31, 6.366, 4.242], [10.857, 4.043, 7.727], [2.52, 6.276, 1.974], [5.475, 6.594, 6.491]], "Si": [[9.581, 1.145, 1.188], [3.059, 8.916, 11.256], [1.414, 7.343, 1.474], [7.802, 2.347, 3.188], [9.254, 9.909, 2.984], [8.931, 6.451, 8.662], [4.244, 5.934, 7.313], [6.268, 9.651, 3.29], [9.973, 11.047, 7.565], [9.262, 3.646, 7.782], [10.164, 1.653, 9.7], [4.684, 6.91, 10.104], [5.961, 9.995, 0.485], [9.57, 1.965, 5.4], [5.46, 0.838, 2.219], [11.092, 8.12, 7.462], [0.184, 6.587, 10.014], [3.042, 5.621, 3.369], [2.686, 3.397, 6.732], [2.068, 7.252, 5.693], [1.085, 1.699, 1.038], [2.757, 0.466, 6.391], [0.625, 3.82, 8.892], [8.416, 5.41, 3.605]], "Zn": [[0.174, 10.668, 5.062], [1.693, 0.024, 9.658], [1.168, 2.092, 4.325], [0.028, 4.667, 4.983], [3.545, 9.472, 8.383]]}}, "structure_relaxed_by_dft": {"cubic_cell_side_angstrom": 11.371, "positions_angstrom": {"Al": [[4.195, 9.455, 5.422], [5.721, 6.812, 4.773], [3.007, 2.766, 2.002], [10.063, 7.054, 2.842]], "La": [[6.779, 9.158, 8.259], [7.705, 7.296, 0.314]], "O": [[4.437, 6.201, 3.83], [8.539, 10.598, 7.911], [10.07, 0.656, 6.217], [4.258, 1.668, 1.617], [4.366, 9.778, 0.261], [5.561, 8.659, 4.441], [2.51, 11.16, 7.851], [1.315, 0.584, 5.593], [0.937, 5.246, 9.576], [9.922, 6.297, 9.929], [7.935, 3.873, 3.65], [2.072, 8.797, 1.183], [8.824, 3.045, 6.327], [1.13, 0.509, 11.319], [1.939, 3.005, 0.634], [3.29, 7.313, 10.903], [4.436, 5.782, 8.913], [9.443, 11.068, 1.892], [8.54, 1.411, 4.271], [10.96, 9.728, 7.142], [1.913, 6.027, 4.567], [8.377, 2.126, 1.701], [4.932, 8.276, 9.312], [6.962, 9.455, 10.737], [0.4, 7.773, 8.873], [8.819, 5.924, 2.106], [2.387, 9.581, 9.941], [3.373, 1.95, 6.511], [3.717, 11.083, 5.353], [2.861, 6.792, 7.032], [3.904, 4.454, 6.715], [9.606, 7.393, 7.487], [2.739, 8.541, 5.09], [3.08, 4.016, 3.176], [7.653, 7.219, 9.234], [1.778, 1.52, 2.583], [0.532, 6.97, 0.135], [10.341, 9.749, 4.109], [5.215, 10.871, 3.168], [7.737, 10.043, 3.69], [5.765, 6.449, 11.181], [6.267, 0.115, 0.968], [10.742, 2.778, 4.592], [9.922, 5.792, 4.256], [10.801, 0.449, 8.741], [11.358, 2.73, 9.904], [9.026, 2.484, 8.847], [0.523, 7.498, 6.192], [8.465, 5.012, 8.051], [9.444, 0.992, 10.939], [10.902, 1.936, 1.487], [6.262, 1.872, 3.137], [1.98, 3.318, 8.201], [9.177, 8.45, 2.213], [4.86, 9.401, 7.016], [6.297, 8.931, 1.795], [0.326, 7.389, 2.663], [1.57, 3.616, 5.596], [7.306, 6.371, 4.255], [10.853, 4.054, 7.717], [2.506, 6.265, 1.974], [5.464, 6.587, 6.489]], "Si": [[9.545, 1.143, 1.178], [3.043, 8.903, 11.251], [1.402, 7.344, 1.489], [7.779, 2.339, 3.179], [9.221, 9.89, 2.985], [8.899, 6.453, 8.636], [4.237, 5.921, 7.311], [6.239, 9.623, 3.286], [9.99, 11.038, 7.53], [9.259, 3.646, 7.747], [10.156, 1.649, 9.672], [4.659, 6.887, 10.102], [5.951, 9.963, 0.491], [9.582, 1.973, 5.361], [5.442, 0.83, 2.208], [11.072, 8.109, 7.438], [0.181, 6.596, 10.001], [3.038, 5.605, 3.362], [2.7, 3.385, 6.73], [2.057, 7.231, 5.681], [1.077, 1.686, 1.028], [2.763, 0.458, 6.376], [0.637, 3.827, 8.889], [8.4, 5.396, 3.617]], "Zn": [[0.209, 10.605, 5.065], [1.665, 0.003, 9.616], [1.194, 2.091, 4.308], [0.054, 4.672, 4.966], [3.526, 9.422, 8.379]]}}, "run_times": ["melt and quench on the learned potential PET-MAD-S 1.6 (with VASP's single points, to correct its pressure), 6 runs (97 to 102 atoms): 6,066 to 6,807 s each on 4 vCPUs (AMD EPYC).", "r²SCAN+rVV10 relaxation in VASP, 6 runs (97 to 102 atoms): 687 to 1,818 s each on 16 vCPUs (AMD EPYC, Intel Xeon).", "r²SCAN response to a field in VASP, 4 runs (97 to 102 atoms): 995 to 2,555 s each on 16 vCPUs (AMD EPYC, Intel Xeon).", "r²SCAN+rVV10 force constants in VASP, 4 runs (97 to 102 atoms): 909 to 1,674 s each on 16 vCPUs (AMD EPYC).", "r²SCAN+rVV10 elastic constants in VASP, 6 runs (97 to 102 atoms): 2,084 to 2,802 s each on 16 vCPUs (AMD EPYC).", "HSE06 levels in VASP, 4 runs (97 to 102 atoms): 167 to 378 s each on 16 vCPUs (AMD EPYC, Intel Xeon).", "r²SCAN optical spectrum in VASP, 4 runs (97 to 102 atoms): 549 to 891 s each on 16 vCPUs (AMD EPYC, Intel Xeon)."]}